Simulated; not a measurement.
{"material": "amorphous Ge₅₀Si₁₁Sb₉S₃₀", "nominal_atomic_percent": {"Ge": 50.0, "S": 30.0, "Sb": 9.0, "Si": 11.0}, "how_its_cells_were_made": "A learned potential (a NEP) cooled 6 melts of about 100 atoms (starting temperature 1200 K) at 0.7 K/ps, under 0.3 GPa, and another, PET-MAD, annealed them. VASP, in r²SCAN+rVV10 without spin, then relaxed each glass's atoms and volume at 0 K. The melts were cooled under a load, which was chosen to bring six trial glasses near their measured densities. So fast a quench leaves more disorder than a real glass has, and the composition may really crystallise or unmix.", "cell": "Number 3 of 6. One cell's values scatter about the glass's.", "atoms_in_the_cell": {"Ge": 49, "S": 30, "Sb": 8, "Si": 11}, "structure": {"method": "A learned potential's quench, last relaxed in r²SCAN+rVV10 by our DFT code.", "cubic_cell_side_angstrom": 13.452, "positions_angstrom": {"Ge": [[10.83, 3.81, 4.42], [3.2, 0.76, 3.06], [2.64, 10.95, 8.36], [11.0, 6.56, 1.63], [12.46, 7.37, 11.36], [2.85, 12.29, 6.27], [6.95, 5.81, 3.16], [11.74, 11.21, 4.32], [6.0, 0.06, 4.83], [1.09, 3.96, 1.88], [1.27, 2.62, 5.67], [12.79, 8.93, 9.51], [7.19, 12.53, 10.75], [2.97, 6.89, 7.96], [12.21, 5.05, 10.62], [6.15, 6.79, 5.4], [12.85, 5.86, 7.03], [0.74, 10.83, 9.93], [10.66, 9.83, 8.54], [9.34, 5.0, 2.64], [3.86, 5.86, 5.9], [1.77, 1.7, 1.25], [4.16, 9.0, 8.13], [0.37, 4.44, 8.84], [11.71, 9.71, 6.22], [0.84, 7.12, 13.03], [7.52, 6.74, 7.7], [12.5, 0.04, 4.68], [5.92, 2.66, 12.36], [1.51, 0.36, 4.82], [7.93, 5.05, 10.19], [13.14, 9.63, 2.99], [12.92, 5.31, 0.61], [2.34, 6.64, 4.18], [4.75, 12.27, 3.13], [3.41, 6.91, 0.01], [11.66, 0.91, 6.85], [1.38, 11.04, 12.27], [0.06, 2.29, 7.75], [3.05, 5.48, 2.1], [3.54, 10.73, 4.52], [4.85, 2.24, 4.24], [0.08, 5.95, 4.66], [8.34, 12.73, 5.26], [1.82, 9.07, 4.08], [13.32, 3.68, 3.94], [0.65, 7.74, 7.83], [4.25, 3.3, 8.45], [3.55, 3.38, 6.02]], "S": [[4.86, 13.25, 6.77], [8.93, 5.31, 6.51], [0.66, 9.43, 6.25], [4.8, 1.77, 10.16], [8.79, 6.45, 11.88], [12.43, 0.22, 11.52], [8.0, 2.63, 11.05], [12.22, 3.83, 12.47], [11.36, 12.79, 8.45], [4.28, 12.24, 13.21], [8.19, 9.73, 3.7], [1.25, 0.69, 8.81], [4.66, 8.98, 11.62], [7.75, 0.2, 8.67], [10.4, 4.35, 9.36], [7.15, 10.4, 0.44], [6.48, 3.46, 7.92], [5.83, 5.02, 12.03], [8.48, 3.9, 0.77], [2.19, 1.41, 12.5], [3.42, 9.01, 1.23], [7.31, 10.37, 9.72], [9.75, 7.62, 8.69], [9.34, 12.3, 11.75], [6.82, 7.08, 1.23], [10.21, 11.68, 1.47], [0.08, 0.16, 1.29], [7.29, 0.17, 0.96], [4.12, 11.96, 9.79], [10.73, 7.91, 5.22]], "Sb": [[5.25, 3.93, 2.25], [2.82, 5.11, 9.89], [5.34, 9.3, 5.79], [9.29, 1.69, 5.92], [13.25, 9.47, 0.35], [10.54, 1.35, 3.3], [10.62, 8.4, 13.05], [8.03, 10.11, 6.18]], "Si": [[12.06, 7.53, 3.58], [10.55, 5.85, 7.76], [0.7, 13.34, 12.72], [7.5, 5.6, 13.32], [8.54, 12.03, 0.2], [9.48, 11.43, 3.49], [3.54, 10.24, 12.95], [13.13, 12.94, 9.64], [6.83, 1.92, 9.37], [5.23, 10.15, 9.9], [5.91, 11.98, 1.09]]}}, "density": {"method": "The volume that VASP's r²SCAN+rVV10 gave after the learned potential's quench.", "known_error": "It was about 4% under the measured density in 32 chalcogenide glasses and films.", "g_per_cm3": 3.96}, "thermal_conductivity": {"method": "Calculated by the harmonic theory of Allen and Feldman, in r²SCAN+rVV10 without spin, by our plane-wave PAW DFT code. That relaxed the cell's atoms again at its volume, to 0.003 eV/Å, and found its force constants by perturbation theory, at 300 eV and Γ. They were interpolated to 4×4×4 wavevectors, with the long-ranged forces of the Born charges. A mode's diffusivity sums its couplings to the others by the heat flux, and we gave that sum's delta function a Gaussian's standard deviation of 0.62 meV, which is four spacings of the lower half of the modes. The modes have Bose–Einstein statistics, and the structure is frozen at every temperature. Anharmonicity, the long free paths of sound waves, any electrons' heat and a film's interfaces are left out.", "known_error": "It usually reads low, and it failed its check on changes. For about 35 chalcogenide glasses and films at room temperature, it gave a median of about 0.75 of the measured value, and 0.6 to 1.15 for eight in ten. Most bulk selenides read about 0.7, as did Ge₂Sb₂Te₅, the best-measured film, while one laboratory's films and two Te-rich glasses mostly read high. It followed the changes among bulk Ge–Ga–Se glasses, but among like tellurides it did worse than assuming none. Other temperatures are unchecked, and many such glasses soften or crystallise below 600 K.", "at_300_k_w_per_m_k": 0.239, "along_x_y_and_z_at_300_k_w_per_m_k": [0.229, 0.227, 0.261], "by_temperature_w_per_m_k": {"100 K": 0.199, "150 K": 0.221, "200 K": 0.231, "250 K": 0.236, "300 K": 0.239, "400 K": 0.242, "500 K": 0.244, "600 K": 0.245}}, "dielectric_response": {"method": "Perturbation theory in r²SCAN+rVV10 by our DFT code, on one shifted k-point, with the ions' part from the harmonic modes at Γ. One soft mode can dominate that part in a cell.", "known_error": "These weren't checked against measurements, and defect levels in a quenched cell's gap can inflate them. In 99 chalcogenide cells the electronic constant was a median 6% above that of a method in VASP, and the static one 9%. In this cell, the program warned that the k-points may be too few for this response.", "electronic_dielectric_constant": 11.9, "static_dielectric_constant": 17.2, "mean_born_charges_e": {"Ge": 0.71, "S": -2.04, "Sb": 0.0, "Si": 2.39}}, "run_times": ["r²SCAN+rVV10 relaxation, perturbation theory with a field and Allen–Feldman sums in our DFT code (98 atoms): 591 s on 16 vCPUs (AMD EPYC)."]}